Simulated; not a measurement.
{"material": "amorphous Ti₀.₈Ga₀.₂O₁.₉ on GaAs", "family": "amorphous insulators on silicon, germanium and other cubic channels", "design": {"channel": "GaAs", "host": "Ti", "guest": "Ga", "share": 0.2, "nitrogen": 0}, "what": "one periodic stack of amorphous Ti₀.₈Ga₀.₂O₁.₉ and GaAs(001), with two interfaces", "formula": "Ga58Ti40As40O107", "method": "A stack is periodic, with two abrupt interfaces on GaAs(001), and has no native oxide, interlayer, hydrogen or fixed charge. Both of the channel's faces end in Ga. The insulator has just enough extra anions to take the electrons of the faces' cut bonds. The insulator was melted and quenched between the faces by the learned potential PET-MAD, with every mass set to 25 u, under restraints that keep the channel whole, its back bonds free of anions, the anions apart and the film unpolarised. Then r²SCAN relaxed it for up to about eight steps at one k-point, with the channel's inner planes held, and lined up the two sides by the potentials at their atoms. The insulator's edges are medians over 6 cells of the glass alone, which PET-MAD quenched and r²SCAN relaxed. They are from PBE0 with 1/ε∞ of exact exchange, in one snapshot of PET-MAD's zero-point and 300 K vibrations. The channel's edges are HSE06's at r²SCAN's lattice, with the valence edge raised as spin–orbit coupling raises r²SCAN's. The code is our DFT code, but for the channel's lattice and spin–orbit shift and the glass's ε∞, which are VASP's.", "check_against_measurements": {"summary": "This method failed its check, against internal photoemission from one group on 12 channels and photoemission from seven groups on silicon. Between channels, a change in the insulator's conduction edge over the channel's valence edge was 0.68 eV off (root mean square), where 0.5 was allowed and predicting no change gives 0.70. A change of insulator was 0.69 eV off for electrons, against 0.64, and 0.87 for holes, against 0.92. Without silica, both were about twice as far off as predicting no change. Against internal photoemission, the conduction edges of insulators other than silica lay 0.5 eV too low on silicon, on average, and 0.5 eV too high on germanium. Barriers for holes were 0.7 eV too high on average, and Al₂O₃'s and HfO₂'s on silicon 0.9 to 2.3 eV too high. Nine of the alloy channels weren't compared, SiGe among them. The channel's gap, which the barrier for electrons subtracts, is unchecked, as are the density, the permittivity and the bonds.", "properties": {}}, "caveats": ["The potential feels no long-range field, and it sets where the ions near the interface end up, and so the interface's dipole. Melting eight pairs again in r²SCAN moved their mean barriers by up to 0.7 eV, and the standard errors leave that out.", "A stack has a gap if r²SCAN gives it over 0.3 eV at its one k-point. The others are averaged in, and the mean is unsound if they are the majority.", "By our own rule, a cell is partly crystallised if its cations' strongest Bragg peak is over half a perfect crystal's. Glassy ones have 0.15 to 0.4 of it, and some lie between.", "The hybrid's gaps of these glasses can miss those of real films by about 2 eV either way. Silica's is 9.9 eV against a measured 8.9 (Afanas'ev and Stesmans, 2000)."], "this_stack": {"electron_barrier_ev": 0.869, "hole_barrier_ev": 2.732, "r2scan_gap_at_one_k_point_ev": 1.399}, "mean_of_all_stacks": {"electron_barrier_ev": 0.696, "hole_barrier_ev": 2.906, "percent_with_a_gap": 90.0}, "partly_crystallised": false, "strongest_bragg_peak_of_the_cations": 0.234, "mean_atom_of_the_channel_faces": {"bonds_to_insulator_anions": 2.062, "bonds_to_insulator_cations": 0.25, "bonds_along_the_face": 0.0, "share_with_under_four_bonds": 0.062}, "largest_force_left_ev_angstrom": 0.089, "quench_ps": 14.1, "structure_from_learned_potential": {"lattice_angstrom": [[11.336, 0.0, 0.0], [0.0, 11.336, 0.0], [0.0, 0.0, 33.178]], "sites_fractional": [["Ga", 0.0379, 0.0317, 0.4264], ["Ga", 0.2385, 0.2531, 0.4265], ["Ga", 0.0291, 0.5285, 0.4268], ["Ga", 0.2442, 0.7301, 0.43], ["Ga", 0.5194, 0.0612, 0.4387], ["Ga", 0.7387, 0.2523, 0.4186], ["Ga", 0.5529, 0.5108, 0.4261], ["Ga", 0.7274, 0.7445, 0.4235], ["As", 0.1227, 0.381, 0.3835], ["As", 0.3778, 0.1348, 0.3873], ["As", 0.1333, 0.8747, 0.387], ["As", 0.3821, 0.6167, 0.3887], ["As", 0.6243, 0.3756, 0.3758], ["As", 0.8823, 0.1255, 0.3852], ["As", 0.6127, 0.8955, 0.3896], ["As", 0.879, 0.6329, 0.3856], ["Ga", 0.9994, 0.2535, 0.3413], ["Ga", 0.256, 0.0, 0.3433], ["Ga", 0.0023, 0.7552, 0.3423], ["Ga", 0.2554, 0.5036, 0.3426], ["Ga", 0.4949, 0.2488, 0.3395], ["Ga", 0.7489, 0.9986, 0.3436], ["Ga", 0.4966, 0.7555, 0.3456], ["Ga", 0.7592, 0.5055, 0.3407], ["As", 0.125, 0.125, 0.299], ["As", 0.375, 0.375, 0.299], ["As", 0.125, 0.625, 0.299], ["As", 0.375, 0.875, 0.299], ["As", 0.625, 0.125, 0.299], ["As", 0.875, 0.375, 0.299], ["As", 0.625, 0.625, 0.299], ["As", 0.875, 0.875, 0.299], ["Ga", 0.0, 0.0, 0.2563], ["Ga", 0.25, 0.25, 0.2563], ["Ga", 0.0, 0.5, 0.2563], ["Ga", 0.25, 0.75, 0.2563], ["Ga", 0.5, 0.0, 0.2563], ["Ga", 0.75, 0.25, 0.2563], ["Ga", 0.5, 0.5, 0.2563], ["Ga", 0.75, 0.75, 0.2563], ["As", 0.125, 0.375, 0.2136], ["As", 0.375, 0.125, 0.2136], ["As", 0.125, 0.875, 0.2136], ["As", 0.375, 0.625, 0.2136], ["As", 0.625, 0.375, 0.2136], ["As", 0.875, 0.125, 0.2136], ["As", 0.625, 0.875, 0.2136], ["As", 0.875, 0.625, 0.2136], ["Ga", 0.0, 0.25, 0.1708], ["Ga", 0.25, 0.0, 0.1708], ["Ga", 0.0, 0.75, 0.1708], ["Ga", 0.25, 0.5, 0.1708], ["Ga", 0.5, 0.25, 0.1708], ["Ga", 0.75, 0.0, 0.1708], ["Ga", 0.5, 0.75, 0.1708], ["Ga", 0.75, 0.5, 0.1708], ["As", 0.125, 0.125, 0.1281], ["As", 0.375, 0.375, 0.1281], ["As", 0.125, 0.625, 0.1281], ["As", 0.375, 0.875, 0.1281], ["As", 0.625, 0.125, 0.1281], ["As", 0.875, 0.375, 0.1281], ["As", 0.625, 0.625, 0.1281], ["As", 0.875, 0.875, 0.1281], ["Ga", 0.0001, 0.0018, 0.0843], ["Ga", 0.2513, 0.2511, 0.0826], ["Ga", 0.0013, 0.4992, 0.0853], ["Ga", 0.2549, 0.7447, 0.0857], ["Ga", 0.4918, 0.0073, 0.0861], ["Ga", 0.7548, 0.2467, 0.0829], ["Ga", 0.4981, 0.5008, 0.0824], ["Ga", 0.7486, 0.7486, 0.0856], ["As", 0.1223, 0.3783, 0.0393], ["As", 0.3613, 0.1143, 0.0379], ["As", 0.1341, 0.8751, 0.0461], ["As", 0.3691, 0.6224, 0.0378], ["As", 0.6338, 0.3793, 0.0371], ["As", 0.8769, 0.1198, 0.0365], ["As", 0.6136, 0.8747, 0.0473], ["As", 0.8825, 0.6296, 0.044], ["Ga", 0.9967, 0.2596, 0.994], ["Ga", 0.249, 0.9431, 0.9858], ["Ga", 0.0151, 0.7569, 0.9996], ["Ga", 0.2126, 0.5289, 0.9938], ["Ga", 0.5284, 0.2109, 0.0092], ["Ga", 0.7246, 0.9976, 0.0015], ["Ga", 0.4892, 0.7634, 0.9991], ["Ga", 0.7922, 0.4884, 0.9981], ["Ti", 0.7299, 0.8628, 0.7811], ["O", 0.8043, 0.5919, 0.5944], ["O", 0.3104, 0.8165, 0.4709], ["Ti", 0.4124, 0.4069, 0.4971], ["O", 0.4413, 0.0697, 0.4881], ["O", 0.7981, 0.998, 0.775], ["O", 0.9863, 0.576, 0.5484], ["Ti", 0.2857, 0.8323, 0.5227], ["O", 0.926, 0.7961, 0.5328], ["O", 0.9102, 0.0246, 0.9257], ["O", 0.7767, 0.5661, 0.5069], ["Ti", 0.8417, 0.4277, 0.4906], ["O", 0.0659, 0.5204, 0.6322], ["O", 0.2362, 0.6838, 0.6519], ["O", 0.1626, 0.0914, 0.8077], ["Ti", 0.114, 0.2243, 0.8303], ["O", 0.4509, 0.9792, 0.7794], ["Ti", 0.1457, 0.6198, 0.9157], ["Ti", 0.8688, 0.0731, 0.8746], ["O", 0.802, 0.2925, 0.519], ["Ti", 0.1479, 0.1203, 0.9124], ["Ti", 0.6468, 0.2593, 0.859], ["O", 0.0077, 0.2499, 0.7775], ["Ti", 0.7483, 0.4015, 0.7017], ["Ti", 0.2548, 0.5302, 0.6455], ["O", 0.0965, 0.6369, 0.9744], ["O", 0.6137, 0.0908, 0.7225], ["O", 0.3345, 0.936, 0.853], ["O", 0.8921, 0.7925, 0.9634], ["O", 0.566, 0.9092, 0.6183], ["O", 0.8054, 0.8338, 0.4608], ["O", 0.6147, 0.696, 0.9727], ["O", 0.8505, 0.7553, 0.7868], ["Ti", 0.4944, 0.9883, 0.835], ["O", 0.4221, 0.2864, 0.7106], ["O", 0.1029, 0.8785, 0.9626], ["O", 0.2088, 0.7146, 0.7295], ["O", 0.7635, 0.3612, 0.8923], ["Ti", 0.6373, 0.2462, 0.6092], ["O", 0.0102, 0.7462, 0.8922], ["O", 0.3896, 0.5022, 0.6745], ["Ti", 0.8541, 0.3021, 0.8017], ["Ti", 0.9272, 0.1913, 0.5866], ["O", 0.0097, 0.1606, 0.8707], ["O", 0.0024, 0.1542, 0.5398], ["O", 0.9518, 0.6116, 0.8282], ["O", 0.0661, 0.5122, 0.7779], ["Ti", 0.6087, 0.4785, 0.7841], ["Ti", 0.1346, 0.5686, 0.7311], ["O", 0.421, 0.7919, 0.5541], ["O", 0.2746, 0.0274, 0.9382], ["O", 0.3847, 0.8544, 0.9694], ["Ti", 0.8708, 0.4425, 0.9182], ["O", 0.5014, 0.9767, 0.897], ["Ti", 0.3381, 0.6701, 0.8579], ["O", 0.3233, 0.8952, 0.6389], ["O", 0.9497, 0.345, 0.6038], ["O", 0.4202, 0.5608, 0.5163], ["Ti", 0.4283, 0.4486, 0.7251], ["O", 0.8022, 0.4909, 0.7574], ["O", 0.4773, 0.7451, 0.8798], ["Ti", 0.8188, 0.6775, 0.5435], ["Ti", 0.0717, 0.492, 0.837], ["O", 0.2251, 0.201, 0.8763], ["O", 0.9855, 0.6341, 0.7232], ["O", 0.1923, 0.3247, 0.6185], ["Ti", 0.8704, 0.9111, 0.5001], ["O", 0.6155, 0.1125, 0.9771], ["Ti", 0.4399, 0.9991, 0.6272], ["Ga", 0.3569, 0.895, 0.9107], ["Ga", 0.6574, 0.5388, 0.6154], ["O", 0.9069, 0.0865, 0.7043], ["O", 0.1443, 0.1401, 0.4536], ["O", 0.9965, 0.9917, 0.4785], ["O", 0.3077, 0.3526, 0.462], ["O", 0.7179, 0.5115, 0.6661], ["O", 0.9974, 0.4695, 0.4787], ["O", 0.1836, 0.9544, 0.5283], ["O", 0.631, 0.6108, 0.8173], ["O", 0.2246, 0.6854, 0.5371], ["O", 0.6231, 0.8705, 0.8265], ["Ti", 0.613, 0.7247, 0.8545], ["O", 0.9225, 0.3631, 0.688], ["Ti", 0.5236, 0.1899, 0.6876], ["O", 0.7716, 0.1679, 0.5924], ["O", 0.6316, 0.8536, 0.7386], ["O", 0.804, 0.385, 0.4418], ["O", 0.3568, 0.7201, 0.8047], ["O", 0.2978, 0.5251, 0.7501], ["O", 0.0905, 0.2, 0.9554], ["Ti", 0.4142, 0.1415, 0.536], ["O", 0.6064, 0.41, 0.7304], ["O", 0.9685, 0.3656, 0.8368], ["O", 0.6932, 0.3637, 0.8146], ["Ga", 0.1817, 0.954, 0.8359], ["O", 0.3927, 0.0361, 0.5741], ["O", 0.466, 0.4089, 0.7912], ["O", 0.8913, 0.3708, 0.971], ["O", 0.8842, 0.9225, 0.8543], ["O", 0.7925, 0.5626, 0.9468], ["O", 0.6524, 0.1593, 0.4571], ["O", 0.2625, 0.7466, 0.9051], ["O", 0.6685, 0.272, 0.667], ["O", 0.1295, 0.9323, 0.6849], ["O", 0.7023, 0.9138, 0.9531], ["Ti", 0.9631, 0.7796, 0.8387], ["O", 0.6257, 0.6397, 0.4429], ["O", 0.7132, 0.126, 0.8942], ["Ti", 0.0412, 0.0626, 0.6738], ["Ti", 0.3672, 0.6829, 0.7531], ["Ti", 0.2517, 0.8235, 0.6815], ["Ga", 0.9464, 0.5101, 0.5971], ["Ti", 0.7436, 0.7411, 0.9453], ["O", 0.629, 0.3937, 0.5943], ["O", 0.0943, 0.8294, 0.8166], ["Ti", 0.3863, 0.6241, 0.5624], ["O", 0.6967, 0.7753, 0.5497], ["O", 0.3917, 0.8236, 0.7163], ["O", 0.7708, 0.0286, 0.5193], ["O", 0.3998, 0.5311, 0.8619], ["O", 0.4032, 0.3179, 0.5446], ["Ti", 0.501, 0.9489, 0.7304], ["O", 0.1369, 0.6273, 0.4564], ["Ti", 0.0003, 0.8884, 0.9212], ["O", 0.7319, 0.7323, 0.8911], ["O", 0.8104, 0.1796, 0.8298], ["O", 0.1855, 0.4402, 0.5303], ["O", 0.314, 0.5131, 0.5934], ["Ga", 0.3775, 0.3867, 0.8392], ["O", 0.2409, 0.513, 0.9391], ["O", 0.5369, 0.6371, 0.5968], ["O", 0.1625, 0.4521, 0.6908], ["O", 0.5644, 0.1228, 0.8327], ["O", 0.2376, 0.1855, 0.5362], ["Ga", 0.6218, 0.0325, 0.9261], ["O", 0.2107, 0.3711, 0.8282], ["O", 0.8014, 0.2581, 0.7455], ["Ga", 0.5689, 0.7948, 0.5808], ["O", 0.0979, 0.2093, 0.6876], ["Ga", 0.768, 0.1019, 0.7355], ["O", 0.5786, 0.1792, 0.5488], ["Ti", 0.1119, 0.565, 0.514], ["Ti", 0.0687, 0.3628, 0.6537], ["Ti", 0.1234, 0.094, 0.5111], ["O", 0.5045, 0.3136, 0.8684], ["Ga", 0.9688, 0.2441, 0.7245], ["O", 0.5036, 0.5969, 0.7451], ["Ga", 0.2483, 0.3341, 0.567], ["O", 0.5019, 0.1705, 0.6297], ["Ti", 0.701, 0.1666, 0.5137], ["O", 0.4385, 0.0413, 0.6853], ["O", 0.5449, 0.4062, 0.4697], ["Ti", 0.9119, 0.6011, 0.7698], ["O", 0.1124, 0.9659, 0.8878], ["O", 0.0151, 0.5011, 0.8985], ["O", 0.182, 0.595, 0.8588], ["O", 0.9988, 0.0926, 0.622]]}, "structure_after_r2scan": {"lattice_angstrom": [[11.336, 0.0, 0.0], [0.0, 11.336, 0.0], [0.0, 0.0, 33.178]], "sites_fractional": [["Ga", 0.0356, 0.0249, 0.4264], ["Ga", 0.2346, 0.2462, 0.4266], ["Ga", 0.027, 0.5217, 0.4262], ["Ga", 0.2402, 0.7238, 0.4301], ["Ga", 0.5176, 0.0529, 0.4368], ["Ga", 0.7368, 0.2461, 0.4166], ["Ga", 0.549, 0.5054, 0.4263], ["Ga", 0.724, 0.7372, 0.4235], ["As", 0.1217, 0.3761, 0.3833], ["As", 0.3751, 0.1305, 0.3871], ["As", 0.1319, 0.8703, 0.3871], ["As", 0.3798, 0.6125, 0.389], ["As", 0.6219, 0.373, 0.3754], ["As", 0.8821, 0.1203, 0.3849], ["As", 0.612, 0.891, 0.3894], ["As", 0.8776, 0.6283, 0.386], ["Ga", 0.9977, 0.2507, 0.3411], ["Ga", 0.2535, 0.9974, 0.3431], ["Ga", 0.0002, 0.7525, 0.3424], ["Ga", 0.2536, 0.5009, 0.3424], ["Ga", 0.4921, 0.2458, 0.3393], ["Ga", 0.7471, 0.996, 0.3433], ["Ga", 0.4947, 0.7521, 0.3453], ["Ga", 0.7576, 0.5035, 0.3406], ["As", 0.125, 0.125, 0.299], ["As", 0.375, 0.375, 0.299], ["As", 0.125, 0.625, 0.299], ["As", 0.375, 0.875, 0.299], ["As", 0.625, 0.125, 0.299], ["As", 0.875, 0.375, 0.299], ["As", 0.625, 0.625, 0.299], ["As", 0.875, 0.875, 0.299], ["Ga", 0.0, 0.0, 0.2563], ["Ga", 0.25, 0.25, 0.2563], ["Ga", 0.0, 0.5, 0.2563], ["Ga", 0.25, 0.75, 0.2563], ["Ga", 0.5, 0.0, 0.2563], ["Ga", 0.75, 0.25, 0.2563], ["Ga", 0.5, 0.5, 0.2563], ["Ga", 0.75, 0.75, 0.2563], ["As", 0.125, 0.375, 0.2136], ["As", 0.375, 0.125, 0.2136], ["As", 0.125, 0.875, 0.2136], ["As", 0.375, 0.625, 0.2136], ["As", 0.625, 0.375, 0.2136], ["As", 0.875, 0.125, 0.2136], ["As", 0.625, 0.875, 0.2136], ["As", 0.875, 0.625, 0.2136], ["Ga", 0.0, 0.25, 0.1708], ["Ga", 0.25, 0.0, 0.1708], ["Ga", 0.0, 0.75, 0.1708], ["Ga", 0.25, 0.5, 0.1708], ["Ga", 0.5, 0.25, 0.1708], ["Ga", 0.75, 0.0, 0.1708], ["Ga", 0.5, 0.75, 0.1708], ["Ga", 0.75, 0.5, 0.1708], ["As", 0.125, 0.125, 0.1281], ["As", 0.375, 0.375, 0.1281], ["As", 0.125, 0.625, 0.1281], ["As", 0.375, 0.875, 0.1281], ["As", 0.625, 0.125, 0.1281], ["As", 0.875, 0.375, 0.1281], ["As", 0.625, 0.625, 0.1281], ["As", 0.875, 0.875, 0.1281], ["Ga", 0.9993, 0.0025, 0.0851], ["Ga", 0.2515, 0.2501, 0.0833], ["Ga", 0.0023, 0.4983, 0.086], ["Ga", 0.2557, 0.7441, 0.0864], ["Ga", 0.4932, 0.0056, 0.0861], ["Ga", 0.7536, 0.2469, 0.0835], ["Ga", 0.4995, 0.4992, 0.083], ["Ga", 0.7492, 0.7478, 0.0861], ["As", 0.1235, 0.3782, 0.0405], ["As", 0.3595, 0.1111, 0.0385], ["As", 0.133, 0.8751, 0.0477], ["As", 0.3708, 0.6217, 0.039], ["As", 0.6335, 0.3778, 0.0375], ["As", 0.8752, 0.1191, 0.0375], ["As", 0.6155, 0.8727, 0.0474], ["As", 0.8824, 0.628, 0.0449], ["Ga", 0.9953, 0.2587, 0.9968], ["Ga", 0.2503, 0.9438, 0.9888], ["Ga", 0.0142, 0.7559, 0.0015], ["Ga", 0.2149, 0.5287, 0.9961], ["Ga", 0.5274, 0.2086, 0.0109], ["Ga", 0.7267, 0.9953, 0.0019], ["Ga", 0.4903, 0.7621, 0.0001], ["Ga", 0.7928, 0.4862, 0.9995], ["Ti", 0.7239, 0.8517, 0.7815], ["O", 0.7993, 0.5767, 0.5917], ["O", 0.3068, 0.8067, 0.472], ["Ti", 0.4118, 0.3957, 0.497], ["O", 0.4428, 0.0648, 0.4873], ["O", 0.7898, 0.989, 0.7775], ["O", 0.9822, 0.5642, 0.5472], ["Ti", 0.2792, 0.8194, 0.5235], ["O", 0.921, 0.7872, 0.5336], ["O", 0.9174, 0.0315, 0.9301], ["O", 0.7775, 0.5568, 0.5041], ["Ti", 0.8418, 0.4164, 0.49], ["O", 0.0625, 0.5074, 0.6311], ["O", 0.2357, 0.673, 0.6509], ["O", 0.1597, 0.0929, 0.8118], ["Ti", 0.1214, 0.2255, 0.8373], ["O", 0.451, 0.9726, 0.7805], ["Ti", 0.1527, 0.6223, 0.9191], ["Ti", 0.8702, 0.076, 0.8783], ["O", 0.7967, 0.28, 0.5181], ["Ti", 0.1454, 0.1185, 0.9167], ["Ti", 0.6491, 0.2487, 0.861], ["O", 0.0023, 0.2504, 0.7761], ["Ti", 0.7397, 0.3763, 0.695], ["Ti", 0.2507, 0.5177, 0.6463], ["O", 0.1006, 0.638, 0.9765], ["O", 0.6105, 0.0785, 0.7218], ["O", 0.3326, 0.93, 0.8545], ["O", 0.891, 0.7925, 0.9653], ["O", 0.558, 0.8947, 0.6186], ["O", 0.8018, 0.8241, 0.4618], ["O", 0.6123, 0.6945, 0.9718], ["O", 0.8461, 0.7478, 0.7908], ["Ti", 0.4944, 0.9783, 0.8368], ["O", 0.4369, 0.2826, 0.7123], ["O", 0.1034, 0.8795, 0.9646], ["O", 0.198, 0.7036, 0.7284], ["O", 0.7697, 0.3619, 0.8925], ["Ti", 0.6262, 0.2294, 0.6039], ["O", 0.0141, 0.7465, 0.8954], ["O", 0.382, 0.4863, 0.6745], ["Ti", 0.8627, 0.3033, 0.8024], ["Ti", 0.9221, 0.1766, 0.587], ["O", 0.0129, 0.1634, 0.8762], ["O", 0.9963, 0.1379, 0.5403], ["O", 0.9559, 0.6105, 0.8339], ["O", 0.0747, 0.5194, 0.783], ["Ti", 0.6212, 0.4623, 0.7868], ["Ti", 0.1258, 0.5575, 0.7318], ["O", 0.4139, 0.7783, 0.5546], ["O", 0.2745, 0.0272, 0.9406], ["O", 0.3849, 0.855, 0.9715], ["Ti", 0.8738, 0.442, 0.92], ["O", 0.4995, 0.9729, 0.8984], ["Ti", 0.3422, 0.6683, 0.8592], ["O", 0.3136, 0.8872, 0.6383], ["O", 0.9481, 0.3308, 0.6028], ["O", 0.4138, 0.5493, 0.5165], ["Ti", 0.4305, 0.4498, 0.7272], ["O", 0.8207, 0.47, 0.7759], ["O", 0.4833, 0.7413, 0.8801], ["Ti", 0.8144, 0.6669, 0.542], ["Ti", 0.0774, 0.4911, 0.8419], ["O", 0.2272, 0.2008, 0.8808], ["O", 0.9746, 0.6113, 0.7254], ["O", 0.1885, 0.3092, 0.6188], ["Ti", 0.868, 0.9024, 0.5003], ["O", 0.6141, 0.1085, 0.979], ["Ti", 0.4332, 0.9867, 0.6268], ["Ga", 0.354, 0.8966, 0.9133], ["Ga", 0.6524, 0.5255, 0.6126], ["O", 0.8999, 0.0746, 0.7059], ["O", 0.141, 0.1326, 0.4541], ["O", 0.9947, 0.9801, 0.478], ["O", 0.3043, 0.3439, 0.4627], ["O", 0.7139, 0.4951, 0.6623], ["O", 0.9976, 0.4566, 0.4775], ["O", 0.1796, 0.9441, 0.5289], ["O", 0.6318, 0.6013, 0.8167], ["O", 0.2189, 0.6721, 0.5376], ["O", 0.6221, 0.8595, 0.8273], ["Ti", 0.6172, 0.7139, 0.8554], ["O", 0.9127, 0.3494, 0.6857], ["Ti", 0.5188, 0.1762, 0.6869], ["O", 0.7663, 0.1548, 0.5941], ["O", 0.6249, 0.8423, 0.7389], ["O", 0.8044, 0.3749, 0.4413], ["O", 0.3551, 0.7124, 0.8051], ["O", 0.2939, 0.5158, 0.7497], ["O", 0.0951, 0.2001, 0.9599], ["Ti", 0.4082, 0.1302, 0.5353], ["O", 0.6221, 0.4209, 0.732], ["O", 0.9816, 0.3573, 0.8382], ["O", 0.6857, 0.3412, 0.8153], ["Ga", 0.1787, 0.9538, 0.8388], ["O", 0.3904, 0.0219, 0.5729], ["O", 0.4677, 0.4093, 0.7901], ["O", 0.8916, 0.3697, 0.9726], ["O", 0.8847, 0.9228, 0.8604], ["O", 0.795, 0.5624, 0.9484], ["O", 0.6496, 0.1519, 0.4547], ["O", 0.2687, 0.7459, 0.9074], ["O", 0.6617, 0.2591, 0.6657], ["O", 0.1206, 0.9202, 0.6852], ["O", 0.704, 0.9114, 0.9531], ["Ti", 0.9611, 0.7794, 0.8434], ["O", 0.6194, 0.6354, 0.4431], ["O", 0.7137, 0.1248, 0.898], ["Ti", 0.0326, 0.0509, 0.6749], ["Ti", 0.3557, 0.6773, 0.7529], ["Ti", 0.2446, 0.8133, 0.6811], ["Ga", 0.9427, 0.4969, 0.5959], ["Ti", 0.7435, 0.7382, 0.9461], ["O", 0.623, 0.3793, 0.5924], ["O", 0.089, 0.8305, 0.8195], ["Ti", 0.378, 0.6104, 0.5628], ["O", 0.6893, 0.7604, 0.5492], ["O", 0.379, 0.8198, 0.7171], ["O", 0.7661, 0.0207, 0.5184], ["O", 0.4061, 0.5297, 0.863], ["O", 0.4018, 0.3059, 0.5449], ["Ti", 0.4963, 0.9397, 0.7313], ["O", 0.1336, 0.6199, 0.4563], ["Ti", 0.9977, 0.8896, 0.9247], ["O", 0.7375, 0.726, 0.8913], ["O", 0.8181, 0.1792, 0.8335], ["O", 0.18, 0.4277, 0.5308], ["O", 0.3093, 0.4955, 0.5934], ["Ga", 0.3836, 0.3866, 0.8394], ["O", 0.247, 0.5143, 0.9415], ["O", 0.5301, 0.6233, 0.5961], ["O", 0.1534, 0.4398, 0.6909], ["O", 0.5701, 0.1096, 0.8351], ["O", 0.2343, 0.1751, 0.5364], ["Ga", 0.6184, 0.0295, 0.9282], ["O", 0.2169, 0.3724, 0.8318], ["O", 0.7952, 0.2511, 0.7452], ["Ga", 0.5624, 0.7811, 0.5806], ["O", 0.0901, 0.198, 0.6877], ["Ga", 0.7621, 0.0942, 0.7382], ["O", 0.576, 0.1676, 0.5483], ["Ti", 0.1082, 0.5521, 0.5132], ["Ti", 0.0649, 0.3494, 0.653], ["Ti", 0.1199, 0.0832, 0.5113], ["O", 0.5057, 0.3068, 0.8678], ["Ga", 0.9599, 0.2354, 0.7241], ["O", 0.4912, 0.6009, 0.7391], ["Ga", 0.2483, 0.3262, 0.5677], ["O", 0.495, 0.1577, 0.6285], ["Ti", 0.6955, 0.1569, 0.5107], ["O", 0.4322, 0.0306, 0.6852], ["O", 0.5436, 0.397, 0.4695], ["Ti", 0.9161, 0.5945, 0.777], ["O", 0.1125, 0.9655, 0.8907], ["O", 0.0209, 0.4969, 0.9008], ["O", 0.187, 0.5965, 0.8619], ["O", 0.991, 0.0784, 0.623]]}, "definitions": "The barrier for holes is the channel's valence edge less the insulator's, and that for electrons is the insulator's conduction edge less the channel's. By our own rule, the glass's valence edge passes over one filled level for every 20 anions, which in oxides usually puts it 0.2 to 0.7 eV under the highest, and with nitrogen can put it further. Its conduction edge passes over up to as many empty levels that are spread over fewer than ten atoms.", "run_times": ["r²SCAN and HSE06 on the channel's crystal in our DFT code (8 atoms): 46 s on 16 vCPUs (Intel Xeon).", "melt, quench and vibrations of the glass with PET-MAD, 6 runs (116 atoms): 2,723 to 2,980 s each on 4 vCPUs (AMD EPYC).", "r²SCAN relaxation of the glass in our DFT code, 6 runs (116 atoms): 163 to 1,344 s each on 16 vCPUs (AMD EPYC).", "levels of the glass in our DFT code, once with HSE06 and twice with dielectric-dependent PBE0, 6 runs (116 atoms): 419 to 991 s each on 16 vCPUs (AMD EPYC, Intel Xeon).", "melt and quench of the insulator on the channel with PET-MAD, 10 runs (245 atoms): 866 to 1,186 s each on 16 vCPUs (Intel Xeon).", "r²SCAN relaxation of the stack in our DFT code, 10 runs (245 atoms): 267 to 731 s each on 16 vCPUs (Intel Xeon)."]}